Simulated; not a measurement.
{"formula": "Nd2HgO4", "space_group": "C2/m", "property": "band gap", "method": {"name": "HSE06, without phonons or spin–orbit coupling, but for the values that name the coupling", "program": "our DFT code", "known_error": "In our tests on six semiconductors with 4f electrons in the core, HSE06's gap was narrower than the measured one, mostly an edge of absorption, by 0.35 eV on average and by up to 0.6."}, "notes": ["HSE06's band edges were sought on its k-mesh, at points where the ground state's bands lie at or near their edges, and where its own levels pointed to a narrower gap. So a place that symmetry doesn't fix is usually taken from those bands, and is only rough.", "Real 4f levels can lie within the gap, and absorb light below it.", "Coordinates of k are in the reciprocal axes of the conventional cell.", "The remaining notes are on the crystal's structure and ground state.", "Nd is calculated as trivalent, with its 4f electrons held in the core, so their moment and levels are left out. Its PAW file is pslibrary's, regenerated with an added f projector that was set by agreement with VASP.", "The ground state's values with spin–orbit coupling are our DFT code's without it, plus the changes that VASP finds in r²SCAN, since our DFT code can't add it with our PAW files that hold 4f electrons in the core."], "caution": "Some of these results are doubtful; see the notes after them.", "structure": {"cell": {"a": 13.905, "b": 3.819, "c": 10.279, "beta": 121.03}, "sites": [["Nd", "4i", 0.1198, 0, 0.4588], ["Nd", "4i", 0.3406, 0, 0.2007], ["Hg", "4i", 0.3852, 0, 0.8388], ["O", "4i", 0.0805, 0, 0.6541], ["O", "4i", 0.2706, 0, 0.3883], ["O", "4i", 0.2974, 0, 0.9417], ["O", "4i", 0.4632, 0, 0.7231]], "relaxed_in": "r²SCAN", "starting_structure": "a calculated one from the Materials Project"}, "values": {"band_gap_eV": 3.76, "gap_type": "indirect", "valence_top_at": "near k = (1, 0.37, 0)", "conduction_bottom_at": "Γ", "least_direct_gap_eV": 3.85, "least_direct_gap_at": "Γ", "band_gap_with_spin_orbit_eV": 3.76, "least_direct_gap_with_spin_orbit_eV": 3.85}, "ground_state": {"method": "r²SCAN", "program": "our DFT code", "energy_above_hull_meV_per_atom": 0, "band_gap_eV": 2.79, "band_gap_with_spin_orbit_eV": 2.78, "magnetic_order_without_4f_moments": "none"}, "notes_on_the_results": {"notes": ["Spin–orbit coupling doesn't change the gap in VASP's r²SCAN on this structure, and so is taken not to change HSE06's. That is only an estimate. The least direct gap with it is estimated in the same way. The coupling can't be added in our DFT code, since our PAW files with 4f electrons in the core are only scalar-relativistic."]}, "run_times": {"this_property": ["Our DFT code, HSE06 single point with band energies (14 atoms, 54 k-points, bands at 6 k-points): 2.1 min on 16 vCPUs (AMD EPYC)."]}}